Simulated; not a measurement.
{"formula": "Cs2KBi2Br9", "space_group": "P-3m1", "property": "electric field gradients and quadrupole couplings", "method": {"name": "r²SCAN+rVV10", "program": "dft", "known_error": "In our tests on 74 crystals, 83 quadrupole couplings of various elements lay typically 10% from the measured ones, and within 25% four times in five, though small ones can be far off."}, "notes": ["The gradients are for atoms at rest. Vzz is the tensor's principal value of largest size. A coupling is the size of eQVzz/h, for the isotope's tabulated quadrupole moment Q (Stone, IAEA, INDC(NDS)-0833, 2021, and for Bi arXiv:2503.19488). A site's number counts its element's sites in the structure's order. The gradients are calculated with harder PAW data than usual, which can change the gradients at elements other than Bi by about a tenth.", "Spin–orbit coupling is left out, which can move the gradients at and beside Bi. In our tests it moved some heavy elements' by next to nothing, and Bi's in Bi₂Se₃ by over half.", "The remaining notes are on the crystal's structure and ground state.", "Without spin–orbit coupling, the gap in r²SCAN+rVV10 of a compound of Pb, Bi or Po can be far wider than the real one, as it is in PbTe and Bi₂Te₃.", "With spin–orbit coupling a gap in r²SCAN+rVV10 is usually too narrow, so it needn't be nearer the real one than the gap without."], "values": {"sites": {"Cs": {"Vzz_1e21_V_per_m2": 1.1, "asymmetry": 0.0, "isotope": "133Cs", "quadrupole_coupling_size_MHz": 0.092, "highest_NQR_line_MHz": 0.02}, "K": {"Vzz_1e21_V_per_m2": -0.085, "asymmetry": 0.0, "isotope": "39K", "quadrupole_coupling_size_MHz": 0.124, "highest_NQR_line_MHz": 0.062}, "Bi": {"Vzz_1e21_V_per_m2": -2.15, "asymmetry": 0.0, "Vzz_axis": "along c", "isotope": "209Bi", "quadrupole_coupling_size_MHz": 21.9, "highest_NQR_line_MHz": 3.65}, "Br1": {"Vzz_1e21_V_per_m2": 23.3, "asymmetry": 0.11, "isotope": "79Br", "quadrupole_coupling_size_MHz": 174, "highest_NQR_line_MHz": 87.1}, "Br2": {"Vzz_1e21_V_per_m2": 26.6, "asymmetry": 0.03, "isotope": "79Br", "quadrupole_coupling_size_MHz": 198, "highest_NQR_line_MHz": 99.1}}}, "structure": {"cell": {"a": 7.851, "c": 9.796}, "sites": [["Cs", "2d", "1/3", "2/3", 0.3365], ["K", "1a", 0, 0, 0], ["Bi", "2d", "1/3", "2/3", 0.8068], ["Br", "3e", 0.5, 0, 0], ["Br", "6i", 0.1621, 0.8379, 0.6611]], "relaxed_in": "r²SCAN+rVV10", "starting_structure": "a calculated one, made by putting other elements into a structure from the Materials Project or the Crystallography Open Database and relaxing it with the learned potential PET-OMat"}, "ground_state": {"method": "r²SCAN+rVV10", "program": "dft", "energy_above_hull_meV_per_atom": 28, "magnetic_order": "none"}, "notes_on_the_results": {"notes": ["By Löwdin's projections, Bi's p orbital along the axis of Vzz holds 0.69 electrons, and the two across it 0.68 each on average. These counts move charge from anions to cations, so they compare only between sites with like neighbours, and to about 0.03 electron. In our tests an imbalance of under 0.2 electron followed the gradient poorly."]}, "run_times": {"this_property": ["r²SCAN+rVV10 single point with electric field gradients (14 atoms, 100 k-points, 800 eV cutoff): 1.9 min on 4 vCPUs (Intel Xeon).", "r²SCAN+rVV10 single point (14 atoms, 100 k-points): 42 s on 4 vCPUs (Intel Xeon).", "Together these used 10 vCPU-minutes."]}}